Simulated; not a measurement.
{"formula": "CuSc6Se3S2", "space_group": "C2/m", "property": "plasma frequency and Fermi velocity", "method": {"name": "r²SCAN", "program": "The DFT code and BoltzTraP2 26.3.1", "known_error": "In our tests on 28 metals, its plasma frequencies missed the measured ones by 13% in the median and were mostly too high, most of all in the magnets Fe and FeSn, at 1.7 and 2.6 times the measured."}, "notes": ["BoltzTraP2 interpolated the bands from 1880 irreducible k-points. The sums over the Fermi surface are at 300 K, without spin–orbit coupling. The plasma frequency is Drude's, unscreened. All electrons are taken to have one mean free path λ, which isn't calculated. Correlations that make electrons heavier are left out."], "values": {"plasma_frequency_eV": 2.5, "rms_fermi_velocity_1e5_m_per_s": 3.8, "resistivity_times_mean_free_path_1e-16_ohm_m2": 30.9, "lowest_plasma_frequency_eV": 2.42, "highest_plasma_frequency_eV": 2.6, "resistivity_times_mean_free_path_along_best_axis_1e-16_ohm_m2": 28.7, "resistivity_times_mean_free_path_along_worst_axis_1e-16_ohm_m2": 33.1}, "structure": {"cell": {"a": 6.555, "b": 11.335, "c": 6.605, "beta": 109.3}, "sites": [["Cu", "2a", 0, 0, 0], ["Sc", "4i", 0.2477, 0, 0.7693], ["Sc", "8j", 0.2388, 0.1623, 0.2301], ["Se", "2d", 0, 0.5, 0.5], ["Se", "4h", 0, 0.1703, 0.5], ["S", "4g", 0, 0.3341, 0]], "relaxed_in": "r²SCAN", "starting_structure": "a calculated one from the Alexandria database"}, "ground_state": {"method": "r²SCAN", "program": "dft", "energy_above_hull_meV_per_atom": 33, "magnetic_order": "none"}, "notes_on_the_results": {"notes": ["The plasma frequency is 2.60 eV at 5° from a, 2.48 along b and 2.42 at 5° from the normal to the ab plane, with a root mean square of 2.50. On their own k-mesh, these sums have 0.32 states per eV and atom at the Fermi level.", "The resistivity times λ is 28.7 × 10⁻¹⁶ Ω m² at 9° from a, 31.2 along b and 33.1 at 9° from the normal to the ab plane, with a harmonic mean of 30.9."]}, "run_times": {"this_property": ["r²SCAN single point with band energies, 8 runs (12 atoms, 6×6×6 k-mesh): from 14 s (bands at 94 k-points) to 37 s (bands at 654 k-points) on 16 vCPUs, summing to 3.3 min.", "BoltzTraP2, band interpolation and Boltzmann transport, 4 runs (12 atoms, 6 bands): from 3 s (94 irreducible k-points) to 17 s (1,880 irreducible k-points) on 4 vCPUs (Intel Xeon), summing to 26 s.", "Together these used 55 vCPU-minutes."]}}